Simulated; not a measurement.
{"formula": "Ba2SnTeS5", "space_group": "Cmc2_1", "property": "electric field gradients and quadrupole couplings", "method": {"name": "r²SCAN+rVV10", "program": "dft", "known_error": "In our tests on 74 crystals, 83 quadrupole couplings of various elements lay typically 10% from the measured ones, and within 25% four times in five, though small ones can be far off."}, "notes": ["The gradients are for atoms at rest. Vzz is the tensor's principal value of largest size. A coupling is the size of eQVzz/h, for the isotope's tabulated quadrupole moment Q (Stone, IAEA, INDC(NDS)-0833, 2021). A site's number counts its element's sites in the structure's order.", "Spin–orbit coupling is left out, which can move the gradients at and beside Sn and Te. In our tests it moved some heavy elements' by next to nothing, and Bi's in Bi₂Se₃ by over half."], "caution": "Some of these results are doubtful; see the notes after them.", "structure": {"cell": {"a": 4.601, "b": 17.375, "c": 12.555}, "sites": [["Ba", "4a", 0, 0.1064, 0], ["Ba", "4a", 0, 0.1376, 0.3642], ["Sn", "4a", 0, 0.4448, 0.2589], ["Te", "4a", 0, 0.2159, 0.6433], ["S", "4a", 0, 0.029, 0.6823], ["S", "4a", 0, 0.2893, 0.0509], ["S", "4a", 0, 0.3208, 0.3507], ["S", "4a", 0, 0.3524, 0.6783], ["S", "4a", 0, 0.481, 0.9249]], "relaxed_in": "r²SCAN+rVV10", "starting_structure": "a calculated one from the Alexandria database"}, "values": {"sites": {"Ba1": {"Vzz_1e21_V_per_m2": 6.21, "asymmetry": 0.09, "isotope": "137Ba", "quadrupole_coupling_size_MHz": 35.4, "highest_NQR_line_MHz": 17.7}, "Ba2": {"Vzz_1e21_V_per_m2": 6.52, "asymmetry": 0.05, "isotope": "137Ba", "quadrupole_coupling_size_MHz": 37.2, "highest_NQR_line_MHz": 18.6}, "Sn": {"Vzz_1e21_V_per_m2": -7.85, "asymmetry": 0.83}, "Te": {"Vzz_1e21_V_per_m2": -71.3, "asymmetry": 0.16}, "S1": {"Vzz_1e21_V_per_m2": 16.9, "asymmetry": 0.17, "Vzz_axis": "along a", "isotope": "33S", "quadrupole_coupling_size_MHz": 28.4, "highest_NQR_line_MHz": 14.3}, "S2": {"Vzz_1e21_V_per_m2": 19.7, "asymmetry": 0.5, "Vzz_axis": "along a", "isotope": "33S", "quadrupole_coupling_size_MHz": 33.0, "highest_NQR_line_MHz": 17.2}, "S3": {"Vzz_1e21_V_per_m2": 12.4, "asymmetry": 0.14, "Vzz_axis": "towards a neighbouring Sn", "isotope": "33S", "quadrupole_coupling_size_MHz": 20.8, "highest_NQR_line_MHz": 10.4}, "S4": {"Vzz_1e21_V_per_m2": 18.9, "asymmetry": 0.11, "Vzz_axis": "towards a neighbouring Te", "isotope": "33S", "quadrupole_coupling_size_MHz": 31.8, "highest_NQR_line_MHz": 15.9}, "S5": {"Vzz_1e21_V_per_m2": 10.6, "asymmetry": 0.19, "Vzz_axis": "towards a neighbouring Sn", "isotope": "33S", "quadrupole_coupling_size_MHz": 17.7, "highest_NQR_line_MHz": 8.91}}}, "ground_state": {"method": "r²SCAN+rVV10", "program": "dft", "energy_above_hull_meV_per_atom": 90, "magnetic_order": "none"}, "notes_on_the_results": {"notes": ["By Löwdin's projections, S1's p orbital along the axis of Vzz holds 1.26 electrons, and the two across it 1.69 each on average; S2's p orbital along the axis of Vzz holds 1.20 electrons, and the two across it 1.68 each on average; S4's p orbital along the axis of Vzz holds 1.22 electrons, and the two across it 1.71 each on average. These counts move charge from anions to cations, so they compare only between sites with like neighbours, and to about 0.03 electron. In our tests such counts followed large changes of a gradient, but not always those of about 10%.", "At Ba1, Ba2, Sn and Te, a coarser mesh of k-points may change the gradient by up to a quarter, or by 0.04 × 10²¹ V/m² where it is small.", "Where the asymmetry is near 1, Vzz's sign and axis say little."]}, "run_times": {"this_property": ["r²SCAN+rVV10 single point with electric field gradients, 2 runs (18 atoms): 31 s (432 k-points) and 31 s (180 k-points) on 16 vCPUs (AMD EPYC).", "r²SCAN+rVV10 single point (18 atoms, 180 k-points): 42 s on 16 vCPUs (AMD EPYC).", "Together these used 28 vCPU-minutes."]}}